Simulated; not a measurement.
{"formula": "PbFe12O19", "space_group": "P6_3/mmc", "property": "a calculation that gave no result", "of": "relaxed structure and ground state", "method": {"name": "vdW-DF2", "program": "VASP 6.6.1", "in_general": "The crystal is relaxed with density functional theory in VASP, a plane-wave PAW code, using vdW-DF2, a nonlocal van der Waals functional, with spin. DFT starts from a learned potential's guess (PET-MAD or PET-OMat) where that lies near the starting structure, and from the starting structure too where the guess goes far. A few collinear magnetic orders are tried wherever a moment survives, and the relaxation keeps the starting symmetry unless such an order lowers it. All this is at 0 K, for perfectly ordered crystals, without zero-point energy, spin–orbit coupling or a Hubbard U. VASP gives the energies, forces and stresses, and our own optimiser moves the atoms and the cell, with the stress corrected for the finite cutoff."}, "notes": ["Its times may leave out other runs that it had begun."], "structure": {"relaxed_in": null, "starting_structure": "a calculated one from the Materials Project", "before_relaxation": {"space_group": "P6_3/mmc", "cell": {"a": 5.966, "c": 23.222}, "sites": [["Pb", "2c", "1/3", "2/3", 0.25], ["Fe", "2a", 0, 0, 0], ["Fe", "2b", 0, 0, 0.25], ["Fe", "4f", "1/3", "2/3", 0.5269], ["Fe", "4f", "1/3", "2/3", 0.6909], ["Fe", "12k", 0.1678, 0.3356, 0.1085], ["O", "4e", 0, 0, 0.1522], ["O", "4f", "1/3", "2/3", 0.0562], ["O", "6h", 0.8174, 0.6348, 0.25], ["O", "12k", 0.1518, 0.3036, 0.5505], ["O", "12k", 0.4976, 0.9952, 0.1498]]}}, "notes_on_the_results": {"notes": ["It was stopped before it finished."]}, "run_times": {"this_calculation": ["The learned potential PET-OMat, first guess at the structure, which DFT may not use (64 atoms): 9 s on 4 vCPUs (Intel Xeon).", "VASP, vdW-DF2 single point (64 atoms, 9 k-points, spin-polarised, light settings): 2.5 h on 32 vCPUs (AMD EPYC).", "The learned potential PET-OMat, finite-difference Hessian to precondition DFT's relaxation (64 atoms): 15 s on 4 vCPUs (AMD EPYC).", "VASP, vdW-DF2 relaxation, unfinished (64 atoms, 50 k-points, spin-polarised): 10 h on 32 vCPUs (Intel Xeon).", "Together these used 400 vCPU-hours."]}}